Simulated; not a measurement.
{"formula": "Fr2Np2O7", "space_group": "C2/m", "property": "effective masses", "method": {"name": "r²SCAN without spin–orbit coupling or phonons, as the bare bands' conductivity masses, averaged over each edge's carriers at 300 K", "program": "The DFT code and BoltzTraP2 26.3.1"}, "notes": ["A carrier's mass is the harmonic mean over directions.", "The distance to the next band is the least at one k-point, among the states within 0.1 eV of the edge.", "The moments are held in their order, which a real crystal may have lost at 300 K. Another order, even of nearly the same energy, can halve or double a heavy mass.", "Values are capped at 50 mₑ. A heavier mass is only rough, and the interpolation's noise can make it far too light.", "In reality an actinide's 5f bands are much changed by spin–orbit coupling and by correlation, which are left out, so the figures for any edge that is made of them are only a rough guide.", "Coordinates of k are in the reciprocal axes of the conventional cell.", "The remaining notes are on the crystal's structure and ground state.", "Nearly all the compounds of Fr from which the hull is built are copies of like elements' compounds, so a missing competing phase is likelier than usual.", "A partly filled 5f shell has several states in r²SCAN, and a calculation can end in one that is up to 0.1 eV per atom above the lowest, with another gap and another ranking of the magnetic orders.", "The ground state's moments on neptunium are the spins alone, without the orbital moments that spin–orbit coupling brings. The real moments on neptunium, and their order, may be quite different, or they may vanish.", "r²SCAN puts the filled 5f levels of neptunium too high and the empty ones too low, so the real gap may be much wider than r²SCAN's, as it was by 1.5 to 2 eV in our tests of three dioxides.", "With spin–orbit coupling a gap in r²SCAN is usually too narrow, so it needn't be nearer the real one than the gap without.", "r²SCAN can choose the wrong magnetic order, or give one to a crystal that really has none."], "caution": "Some of these results are doubtful; see the notes after them.", "structure": {"cell": {"a": 14.321, "b": 4.392, "c": 7.679, "beta": 113.65}, "sites": [["Fr", "4i", 0.4, 0, 0.6019], ["Np", "4i", 0.1491, 0, 0.9909], ["O", "2a", 0, 0, 0], ["O", "4i", 0.093, 0, 0.7313], ["O", "4i", 0.2041, 0, 0.2504], ["O", "4i", 0.3103, 0, 0.0026]], "relaxed_in": "r²SCAN", "starting_structure": "a guess, made by putting other elements into another crystal's structure, with its cell estimated from like compounds, by learned potentials and a fit to DFT's volumes"}, "values": {"electron_mass_mₑ": 3.8, "electron_masses_by_direction_mₑ": {"along a": 1.9, "along b": 4.0, "normal to the ab plane": "over 50"}, "electron_density_of_states_mass_mₑ": 7.1, "effective_density_of_conduction_states_at_300_K_per_cm3": 4.7e+20, "conduction_bottom_at": "zone-boundary point k = (0, 0, 0.5)", "distance_to_the_next_conduction_band_of_its_spin_eV": 0.12, "hole_mass_mₑ": 22, "hole_masses_by_direction_mₑ": {"along b": 7.5, "at 5° from c": "over 50", "at 5° from the normal to the bc plane": "over 50"}, "hole_density_of_states_mass_mₑ": 19, "effective_density_of_valence_states_at_300_K_per_cm3": 2.1e+21, "valence_top_at": "zone-boundary point k = (0.5, 0.5, −0.5)", "distance_to_the_next_valence_band_of_its_spin_eV": 0.5}, "ground_state": {"method": "r²SCAN", "program": "dft", "energy_above_hull_meV_per_atom": 0, "magnetic_order": "antiferromagnetic"}, "notes_on_the_results": {"notes": ["Electrons, whose edge lies at the zone-boundary point k = (0, 0, 0.5): 1.87 mₑ along a, 3.96 along b and 21000 normal to the ab plane, with a harmonic mean of 3.81. Their density-of-states mass, with all bands and valleys, is 7.08 mₑ. At the edge's own wavevector, the next band of its spin lies 0.13 eV higher. Among the states within 0.1 eV of the edge, that vertical distance falls to about 0.12 eV.", "Holes, whose edge lies at the zone-boundary point k = (0.5, 0.5, −0.5): 7.48 mₑ along b, 630 at 5° from c and 4700 at 5° from the normal to the bc plane, with a harmonic mean of 22.1. Their density-of-states mass, with all bands and valleys, is 19.0 mₑ. At the edge's own wavevector, the next band of its spin lies 1.03 eV lower. Among the states within 0.1 eV of the edge, that vertical distance falls to about 0.50 eV.", "HSE06 puts the valence top at zone-boundary point k = (0, 0, 0.5), so the holes' masses may differ from these.", "The gap of these bands, 1.07 eV, is well under HSE06's, 3.14, so their edges may be other states than the real ones, or have other shapes."], "on_the_method": {"known_error": "We have no test on magnets or on bands as narrow as its electrons' and holes', whose masses depend strongly on the functional, and whose real carriers often hop as small polarons."}}, "run_times": {"this_property": ["r²SCAN single point with band energies, 5 runs (11 atoms, 200 k-points, spin-polarised): from 60 s (bands at 2 k-points) to 2.2 min (bands at 320 k-points) on 16 vCPUs (Intel Xeon), summing to 8.1 min.", "BoltzTraP2, band interpolation and Boltzmann transport (11 atoms, 8 bands, 336 irreducible k-points): 6 s on 4 vCPUs (Intel Xeon).", "Together these used 2.2 vCPU-hours."]}}